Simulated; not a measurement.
{"formula": "WCoPt6", "space_group": "C2/m", "property": "plasma frequency and Fermi velocity", "method": {"name": "r²SCAN", "program": "The DFT code and BoltzTraP2 26.3.1", "known_error": "In our tests on 28 metals, its plasma frequencies missed the measured ones by 13% in the median and were mostly too high, most of all in the magnets Fe and FeSn, at 1.7 and 2.6 times the measured."}, "notes": ["BoltzTraP2 interpolated the bands from 3727 irreducible k-points. The sums over the Fermi surface are at 300 K, without spin–orbit coupling. The plasma frequency is Drude's, unscreened. All electrons are taken to have one mean free path λ, which isn't calculated. Correlations that make electrons heavier are left out.", "These are the figures of the magnetic order that is given, and can change much with that order.", "The remaining notes are on the crystal's structure and ground state.", "r²SCAN puts the magnetic metals Cr, Fe and Co too low in energy beside many of their compounds, so one that has been made can seem unstable, most of all where that element is among its competing phases.", "r²SCAN can give a metal moments that are too large, or that the real one lacks, and can choose the wrong order."], "values": {"plasma_frequency_eV": 3.8, "rms_fermi_velocity_1e5_m_per_s": 3.74, "resistivity_times_mean_free_path_1e-16_ohm_m2": 13.9, "lowest_plasma_frequency_eV": 3.41, "highest_plasma_frequency_eV": 4.39, "resistivity_times_mean_free_path_along_best_axis_1e-16_ohm_m2": 11.1, "resistivity_times_mean_free_path_along_worst_axis_1e-16_ohm_m2": 15.9, "spin_polarisation_of_current_percent": 10}, "structure": {"cell": {"a": 8.827, "b": 3.877, "c": 7.747, "beta": 116.08}, "sites": [["W", "2a", 0, 0, 0], ["Co", "2c", 0, 0, 0.5], ["Pt", "4i", 0.2498, 0, 0.3762], ["Pt", "4i", 0.25, 0, 0.8748], ["Pt", "4i", 0.4983, 0, 0.7526]], "relaxed_in": "r²SCAN", "starting_structure": "a calculated one from the Alexandria database"}, "ground_state": {"method": "r²SCAN", "program": "dft", "energy_above_hull_meV_per_atom": 15, "magnetic_order": "ferromagnetic"}, "notes_on_the_results": {"notes": ["The plasma frequency is 4.39 eV at 2° from the normal to the bc plane, 3.53 at 2° from c and 3.41 along b, with a root mean square of 3.80.", "The resistivity times λ is 11.1 × 10⁻¹⁶ Ω m² at 2° from the normal to the bc plane and 15.9 across that direction, with a harmonic mean of 13.9.", "The mean plasma frequency is 2.82 eV for the majority spin and 2.55 eV for the minority spin, which add in squares. In these sums the two spins have 0.29 and 0.30 states per eV and atom, with root-mean-square velocities of 3.94 and 3.54 × 10⁵ m/s. With one relaxation time, the current's spin polarisation is 10%, in favour of the majority spin."]}, "run_times": {"this_property": ["r²SCAN single point with band energies, 15 runs (8 atoms, 960 k-points, spin-polarised): from 34 s to 51 s (both of those: bands at 532 k-points) on 16 vCPUs (AMD EPYC), summing to 11 min.", "BoltzTraP2, band interpolation and Boltzmann transport, 3 runs (8 atoms, 12 bands): from 6 s (163 irreducible k-points) to 10 s (1,363 irreducible k-points) on 4 vCPUs (AMD EPYC), summing to 22 s.", "BoltzTraP2, band interpolation and Boltzmann transport (8 atoms, 12 bands, 3,727 irreducible k-points): 45 s on 32 vCPUs (Intel Xeon).", "Together these used 3.4 vCPU-hours."]}}